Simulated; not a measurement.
{"film": "amorphous In–Ga oxide (In:Ga = 3:1)", "defect": "one or two trapped holes", "series": "Trapped holes in amorphous In–Ga oxide (In:Ga = 3:1), from site to site", "method": "Plane-wave PAW DFT in our DFT code, at the one k-point (¼, ¼, ¼) and at the film's own fixed lattice. r²SCAN found the structures, with the middle of a smooth cutoff at 330 eV in the searches and then at 540 eV. HSE06, DD-PBE0 and HISS are single points at those structures, at 510 eV. DD-PBE0 has 1/ε∞ = 0.255 of exact exchange, by the film's calculated ε∞, and HISS is a double range-separated hybrid. An even number of electrons was relaxed without spin, and then tested for a lower magnetic state in r²SCAN, but not in the hybrids. \"HSE06, relaxed\" is no single point, but has each structure converged again in HSE06. At each charge DFT relaxed starting structures about the site. Where a first round of those gave a form of the wanted sort, with an even number of electrons, a learned potential proposed more. The lowest form of that sort was taken, which needn't be the lowest in the cell. Where hops were searched, it then settled, step by step, into any lower minimum that it reaches with its charge kept, either over less than 0.2 eV or, if that minimum is no hop away, by a way no higher than its lowest hop. The film wasn't annealed about it. No atom comes or goes, and charge 0 is the perfect film. At +2 two O are bonded, as a peroxide. The first starts lay within about 3.5 Å of the chosen O, and were followed wherever they relaxed to. At +1 one hole is trapped, within 4.2 Å of the chosen O, and may lie on other atoms. A single hole counts as trapped if two atoms have at least 0.45 of its spin in r²SCAN, by Hirshfeld's moments. r²SCAN tends to spread a hole, and to distort the film too little about it. It may find none where a hybrid would, and the hybrids' single points may bind one too weakly. That, or a missed form, would make the correlation energy U too low. So a hole was also relaxed in HSE06 directly, with the metals pushed back from one O near the defect, and the spin set there. It began from r²SCAN's lowest minimum, or from the form with no hole, and r²SCAN's starts may include its result. In \"HSE06, relaxed\", levels and comparisons between sites take the lower of the two forms, unless that hole went over 4.2 Å away. Where it's over 0.1 eV the lower, those comparisons leave out the other methods' values that involve this charge, as a film's means always do. They leave out those values in every method where HSE06's hole didn't stay at the defect, and r²SCAN's lies over 0.2 eV above one that spread or went elsewhere. A formation energy has the Fermi level at the same method's conduction edge and has Kumagai and Oba's correction for a charge's images. A level (q/q′) is the Fermi level at which those charges' lowest forms tie. Unless they say otherwise, levels are counted from the same method's conduction edge in the perfect cell, with its atoms at rest, so a positive one is in the band. The valence edge is that cell's highest filled level, and a level under it means that the holes would rather be in the band. Two charges' forms may lie at different places, and what is calculated from both then includes the energy of that move. The edges are from a 2×2×2 mesh through Γ. Electrons that spread over more than a quarter of the atoms are the band's, and give no value. Atoms' charges and spins, lengths and harmonic wavenumbers are r²SCAN's, the last with all but the defect's own atoms held. A free energy adds the ideal gases, those atoms' modes and an O₂'s spin states, less the chosen O's three modes for each O of the film that those atoms include or replace, and no other change in the film's vibrations or edges. To see whether the glass itself had relaxed, each of r²SCAN's forms was undone and relaxed, which can miss a gain. A form one hop away wasn't, and may include one. It's the end of a hop that was recorded, and others may end lower. In, Ga and Zn count as bonded to O, F or N within 2.65, 2.35 and 2.5 Å, and to Cl within 0.35 more. Two anions are bonded within 2.1 Å, or 2.3 with Cl. A metal's count of O leaves out an added O₂. Its bond to O is broken or made if it passes that length by 0.15 Å on both sides. Coordinates are in Å from the middle of the defect's anions, or from the O that has most of a lone hole, as are a form's distances to the chosen site and to other forms. The film's change leaves out any atom that is added or taken out, with its bonds.", "film's_making": "The film is modelled by 8 cubic, periodic and stoichiometric cells of 180 atoms, with no surface and no hydrogen of their own. A learned potential cooled each from a melt, at 10 K/ps from 1,900 to 700 K, at no pressure. r²SCAN relaxed the cells to zero pressure, though a cube keeps a shear stress of about 1 GPa, and aged them: it put a vacancy (neutral, and +2) or a proton at each O, or a hydride beside each metal atom, relaxed, undid that and relaxed again, and kept any form that was over 0.04 eV lower with no O–O or metal–metal bond. A wider search can still find lower ones. A sputtered or ALD film isn't made so, and its structure may differ.", "known_errors": "At 30 sites of ten such defects in three compositions, r²SCAN's search was repeated with up to twice the starts and other random shakes. Of their 55 forms, 51 kept their energy within 0.05 eV. The other four differed by 0.3 to 0.5 eV (20 to 35% of r²SCAN's mean gap), two each way, so a search can miss a lower form. In cells four times as large, relaxed again in r²SCAN at the lower cutoff and with no new search, 55 formation energies moved by 0.13 eV, and 39 levels by 0.12 (root mean squares; both about 9% of that gap). Those of charged added O, of two holes and of two trapped electrons moved by up to 0.5. One lone hole spread further there. At the same structures, 16 r²SCAN levels differed in VASP by 0.04 eV, and 47 formation energies by 0.08 (root mean squares; 3 and 6% of that gap). From each method's conduction edge, 27 two-electron levels of added O, and of N, F or Cl in an O's place, lay on average 0.60 eV higher in r²SCAN than in the RPA with G₀W₀'s edge, and 0.42 higher in HSE06 (20 and 14% of G₀W₀'s gap). DD-PBE0's and HISS's differed from the RPA's by 2 and 4% of it (root mean squares).", "lab_check": "No energy or level of this defect in an amorphous film was compared with a measurement, so those and their trends with composition are unchecked. We found no sound measured energy of a peroxide of In, Ga or Zn. In crystals, the enthalpies of making Li₂O₂, SrO₂ and BaO₂ from their metals' oxides and O₂ were compared with measured ones, at 298 K and with r²SCAN's harmonic modes. HSE06's were too high by 0.29 eV for each added O (a root mean square; 49% of their size), which misses our bar of 0.2 eV, DD-PBE0's by 49%, HISS's by 41% and r²SCAN's by 27%. HSE06's changes between metals were off by 17% of the measured changes, within our bar of 50%. In crystalline β-Ga₂O₃ a spin resonance is put down to a hole that traps itself on one O, though that is disputed. r²SCAN's search found none there, which is a miss. HSE06's direct relaxation was added after that, and so doesn't count, but traps one, with its level 0.14 eV (3% of the gap) over the valence edge. HSE06's gap of amorphous InGaZnO₄ is 21% under measured ones, and DD-PBE0's and HISS's are 8 to 9% over.", "cell": {"atoms": "In54 Ga18 O108", "side_Å": 13.21, "film's_density_g/cm³": 6.51}, "site": "cell 5, site 118, an O that was chosen for having the largest share of its cell's highest filled level in r²SCAN, though its defect then led to a lower form of the cell", "that_O_in_the_perfect_film": {"its_metals_(and_how_many_O_each_has)": "In at 2.05 Å (5 O), In at 2.14 Å (6 O), In at 2.19 Å (7 O)", "Bader_charge_e": -1.3, "electron's_potential_energy_over_the_mean_at_O_eV": 0.47, "atoms_within_3.5_Å_of_it_xyz": "O 0.00 0.00 0.00; In -2.03 0.21 0.18; In 1.01 -1.14 -1.50; In 1.57 0.64 1.38; O 2.72 -0.38 -0.33; In -0.35 -2.39 1.41; O 0.74 -0.96 2.59; O 0.95 -2.73 -0.10; O -1.92 -1.03 1.91; O 2.29 2.12 0.05; O -0.01 1.82 2.63; O -0.61 -1.41 -2.82; O -3.04 -1.25 -0.93; O -0.24 2.42 -2.40"}, "cell's_gap_eV": {"r²SCAN": 1.22, "HSE06": 2.17, "DD-PBE0": 2.9, "HISS": 3.09, "HSE06, relaxed": 2.23}, "calculated_static_permittivity_in_the_correction": 15.0, "charges": [{"charge": "+2", "starting_structures": "48", "it_is": "a peroxide ion", "bonds": ["O–O at 1.508 Å"], "its_anions": [{"atom": "O", "its_metals_(and_how_many_O_each_has)": "In at 2.19 Å (6 O), In at 2.19 Å (5 O), In at 2.27 Å (6 O)", "Bader_charge_e": -0.72}, {"atom": "O", "its_metals_(and_how_many_O_each_has)": "In at 2.23 Å (6 O), In at 2.23 Å (6 O), In at 2.54 Å (6 O)", "Bader_charge_e": -0.74}], "from_the_chosen_site_Å": 5.69, "film's_change": {"furthest_move": "O by 1.18 Å", "move_over_0.5_Å": "1 O", "bonds_broken": "2 In–O"}, "atoms_within_3.5_Å_xyz": "O 0.06 0.75 0.06; O -0.06 -0.75 -0.06; In 1.48 -0.29 1.49; In -1.66 -0.80 -1.61; In 1.20 1.36 -1.71; O 2.65 0.37 -0.22; In -1.55 2.13 0.64; O -2.77 0.44 0.02; O -0.46 0.58 -2.71; O 0.32 0.78 2.78; In -0.90 -2.72 1.30; O -1.95 -2.55 -0.50; O 0.74 3.18 -0.66; O 1.01 -2.32 2.25", "its_own_atoms'_wavenumbers_cm⁻¹": [835, 484, 407, 356, 258, 187], "formation_energy_eV": {"r²SCAN": 1.87, "HSE06": 2.1, "DD-PBE0": 2.75, "HISS": 2.95, "HSE06, relaxed": 2.12}, "of_which_the_images'_correction_in_r²SCAN_eV": 0.38}, {"charge": "+1", "starting_structures": "12, of which 11 trapped their charge on other atoms", "atoms_with_at_least_0.1_of_the_hole's_spin": [{"atom": "O", "its_metals_(and_how_many_O_each_has)": "In at 2.24 Å (6 O), In at 2.29 Å (6 O), In at 2.42 Å (7 O)", "Bader_charge_e": -0.83, "spin": 0.78}], "from_the_chosen_site_Å": 0.28, "film's_change": {"furthest_move": "In by 0.35 Å", "bonds_made": "1 In–O"}, "atoms_within_3.5_Å_xyz": "O 0.00 0.00 0.00; In -2.21 -0.06 0.40; In 1.15 -1.32 -1.47; In 1.80 0.50 1.54; O 2.80 -0.58 -0.18; O -1.70 -1.28 2.01; O 0.92 -1.16 2.58; O 0.89 -2.85 -0.09; O -0.09 2.10 -2.22; O 2.46 1.93 0.16; In -0.21 -2.71 1.56; O 0.17 1.61 2.73; O -0.44 -1.66 -2.77; O -2.85 1.19 -1.17; O -2.88 -1.53 -0.92; O -2.46 1.78 1.53", "formation_energy_eV": {"r²SCAN": 1.7, "HSE06": 1.95, "DD-PBE0": 2.27, "HISS": 2.33, "HSE06, relaxed": 1.95}, "of_which_the_images'_correction_in_r²SCAN_eV": 0.1, "the_hole_as_it_relaxed_in_HSE06_directly,_with_that_method's_lengths_and_spins": {"atoms_with_at_least_0.1_of_the_hole's_spin": [{"atom": "O", "its_metals_(and_how_many_O_each_has)": "In at 2.27 Å (6 O), In at 2.31 Å (6 O), In at 2.46 Å (7 O)", "spin": 0.89}], "from_the_chosen_site_Å": 0.28, "from_the_other_charges'_forms_Å": {"+2": 5.5}, "film's_change": {"furthest_move": "In by 0.41 Å", "bonds_made": "1 In–O"}, "formation_energy_eV": {"HSE06, relaxed": 1.95}}}], "between_the_charges'_forms_in_r²SCAN_Å": {"+2 and +1": 5.5}, "levels_from_the_conduction_edge_eV": {"(+2/0)": {"r²SCAN": -0.93, "HSE06": -1.05, "DD-PBE0": -1.38, "HISS": -1.48, "HSE06, relaxed": -1.06}, "(+2/+1)": {"r²SCAN": -0.17, "HSE06": -0.15, "DD-PBE0": -0.48, "HISS": -0.62, "HSE06, relaxed": -0.18}, "(+1/0)": {"r²SCAN": -1.7, "HSE06": -1.95, "DD-PBE0": -2.27, "HISS": -2.33, "HSE06, relaxed": -1.95}}, "those_levels_over_the_valence_edge_eV": {"(+2/0)": {"r²SCAN": 0.28, "HSE06": 1.11, "DD-PBE0": 1.53, "HISS": 1.61, "HSE06, relaxed": 1.17}, "(+2/+1)": {"r²SCAN": 1.05, "HSE06": 2.01, "DD-PBE0": 2.42, "HISS": 2.47, "HSE06, relaxed": 2.05}, "(+1/0)": {"r²SCAN": -0.48, "HSE06": 0.22, "DD-PBE0": 0.63, "HISS": 0.76, "HSE06, relaxed": 0.28}}, "correlation_energy_U,_the_second_electron's_level_less_the_first's_eV": {"r²SCAN": -1.53, "HSE06": -1.79, "DD-PBE0": -1.78, "HISS": -1.71, "HSE06, relaxed": -1.77}, "notes": ["Adding this defect and undoing it lowered the cell by 0.09 eV in r²SCAN, so the search began again from the lower cell, in which the chosen O may have moved, and all values are counted from that.", "At charge +1, r²SCAN's search also reached a form that is 0.74 eV lower, but isn't counted, as it traps its charge on other atoms.", "In r²SCAN the level (+1/0) is under the valence edge, so that charge's holes would rather be in the band."], "note_on_the_runs": "A run of rough relaxations has up to four, with the time of all and the steps of the longest.", "run_times": ["rough r²SCAN relaxations of a search, in our DFT code, 52 runs (180 atoms): 66 to 2,137 s each on 4 vCPUs (AMD EPYC, Intel Xeon).", "relaxations with a learned potential, and not DFT, 2 runs (180 atoms): 6 to 7 s each on one shared H100.", "r²SCAN relaxation and single point, in our DFT code, 3 runs (180 atoms): 222 to 589 s each on 8 vCPUs (AMD EPYC).", "single points in HSE06, DD-PBE0, HISS, with the search for lower states, in our DFT code, 3 runs (180 atoms): 51 to 133 s each on one H100.", "HSE06 relaxation and single point, in our DFT code, 4 runs (180 atoms): 27 to 76 s each on one H100.", "r²SCAN force constants by finite differences, in our DFT code, 2 runs (180 atoms): 243 to 487 s each on 8 vCPUs (AMD EPYC).", "r²SCAN relaxation and single point, in our DFT code (180 atoms): 12 s on one H200.", "rough r²SCAN relaxations of a search, in our DFT code (180 atoms): 80 s on 8 vCPUs (AMD EPYC).", "single points in r²SCAN, HSE06, DD-PBE0, HISS, with the search for lower states, in our DFT code (180 atoms): 143 s on one H100.", "single points in HSE06, with the search for lower states, in our DFT code (180 atoms): 44 s on one H100."]}